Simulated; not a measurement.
{"formula": "CaLaAgFeO6", "space_group": "Pc", "property": "electric field gradients and quadrupole couplings", "method": {"name": "r²SCAN+U (U = 2.5 eV on Fe)", "program": "dft", "known_error": "In our tests on 74 crystals, none a known magnet or with a U, 83 quadrupole couplings lay typically 10% from the measured ones, but small ones can be far off, and in four salts with nearly degenerate d orbitals Fe's Mössbauer splittings were mostly 1.6 to 3 times too large."}, "notes": ["The gradients are for atoms at rest. Vzz is the tensor's principal value of largest size. A coupling is the size of eQVzz/h, for the isotope's tabulated quadrupole moment Q (Stone, IAEA, INDC(NDS)-0833, 2021). A site's number counts its element's sites in the structure's order.", "The gradients are those of the magnetic state, whose order, uneven filling of the orbitals or slight distortion can give a site a gradient or an asymmetry that the structure's symmetry forbids. Where it makes a site's atoms differ, the largest is given. An NQR line leaves out the hyperfine field of that order, which would split it.", "The remaining notes are on the crystal's structure and ground state.", "In our tests on oxides, the gap in r²SCAN with a U missed measured ones by 0.5 eV on average, and was about as often too wide as too narrow.", "r²SCAN+U can choose the wrong magnetic order, or give one to a crystal that really has none."], "caution": "The crystal's structure or ground state is in some doubt; see the notes after the results.", "structure": {"cell": {"a": 5.464, "b": 6.32, "c": 9.295, "beta": 127.08}, "sites": [["Ag", "2a", 0, 0.2298, 0], ["Ca", "2a", 0.2656, 0.1642, 0.7504], ["La", "2a", 0.7301, 0.3484, 0.2519], ["Fe", "2a", 0.4927, 0.2127, 0.5092], ["O", "2a", 0.1526, 0.2025, 0.2601], ["O", "2a", 0.2756, 0.389, 0.5472], ["O", "2a", 0.37, 0.0582, 0.0564], ["O", "2a", 0.6566, 0.4113, 0.9512], ["O", "2a", 0.7353, 0.1038, 0.459], ["O", "2a", 0.8583, 0.276, 0.7453]], "relaxed_in": "r²SCAN+U (U = 2.5 eV on Fe)", "starting_structure": "a calculated one from the Materials Project"}, "values": {"sites": {"Ag": {"Vzz_1e21_V_per_m2": -10.8, "asymmetry": 0.21}, "Ca": {"Vzz_1e21_V_per_m2": -2.01, "asymmetry": 0.34, "isotope": "43Ca", "quadrupole_coupling_size_MHz": 1.98, "highest_NQR_line_MHz": 0.419}, "La": {"Vzz_1e21_V_per_m2": 7.82, "asymmetry": 0.53, "Vzz_axis": "at 25° to its shortest bond (to O)", "isotope": "139La", "quadrupole_coupling_size_MHz": 39.0, "highest_NQR_line_MHz": 8.11}, "Fe": {"Vzz_1e21_V_per_m2": -8.42, "asymmetry": 0.39}, "O1": {"Vzz_1e21_V_per_m2": 12.6, "asymmetry": 0.44, "isotope": "17O", "quadrupole_coupling_size_MHz": 7.8, "highest_NQR_line_MHz": 2.26}, "O2": {"Vzz_1e21_V_per_m2": 7.43, "asymmetry": 0.33, "isotope": "17O", "quadrupole_coupling_size_MHz": 4.6, "highest_NQR_line_MHz": 1.35}, "O3": {"Vzz_1e21_V_per_m2": 12.1, "asymmetry": 0.21, "isotope": "17O", "quadrupole_coupling_size_MHz": 7.47, "highest_NQR_line_MHz": 2.22}, "O4": {"Vzz_1e21_V_per_m2": 16.5, "asymmetry": 0.08, "isotope": "17O", "quadrupole_coupling_size_MHz": 10.2, "highest_NQR_line_MHz": 3.06}, "O5": {"Vzz_1e21_V_per_m2": 8.24, "asymmetry": 0.42, "isotope": "17O", "quadrupole_coupling_size_MHz": 5.1, "highest_NQR_line_MHz": 1.48}, "O6": {"Vzz_1e21_V_per_m2": 12.1, "asymmetry": 0.67, "isotope": "17O", "quadrupole_coupling_size_MHz": 7.49, "highest_NQR_line_MHz": 2.1}}}, "ground_state": {"method": "r²SCAN+U", "program": "dft", "energy_above_hull_meV_per_atom": 81, "magnetic_order": "antiferromagnetic"}, "notes_on_the_results": {"notes": ["The remaining notes are on the crystal's structure and ground state.", "The electrons with a U may settle in several states, and this is the lowest that a search found in this cell."]}, "run_times": {"this_property": ["r²SCAN+U single point with electric field gradients (40 atoms, 72 k-points, spin-polarised): 66 s on 16 vCPUs (AMD EPYC)."]}}